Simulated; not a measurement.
{"material": "amorphous Hf₀.₇Mg₀.₃O₁.₂₄N₀.₃₁ on SiGe", "family": "amorphous insulators on silicon, germanium and other cubic channels", "design": {"channel": "SiGe", "host": "Hf", "guest": "Mg", "share": 0.3, "nitrogen": 0.2}, "what": "one cell of amorphous Hf₀.₇Mg₀.₃O₁.₂₄N₀.₃₁", "formula": "Hf30Mg13N14O52", "method": "Quenched from the melt with the learned potential PET-MAD, which also gave the vibrations, and relaxed with its cell in r²SCAN (our DFT code). The gap with vibrations is from one snapshot, so its difference from the gap at rest is noisy. A gap is at Γ. It passes over one filled level for every 20 anions, and up to as many empty ones that are spread over fewer than ten atoms. The optical permittivity is from r²SCAN in VASP.", "check_against_measurements": {"summary": "This method failed its check, against internal photoemission from one group on 12 channels and photoemission from seven groups on silicon. Between channels, a change in the insulator's conduction edge over the channel's valence edge was 0.68 eV off (root mean square), where 0.5 was allowed and predicting no change gives 0.70. A change of insulator was 0.69 eV off for electrons, against 0.64, and 0.87 for holes, against 0.92. Without silica, both were about twice as far off as predicting no change. Against internal photoemission, the conduction edges of insulators other than silica lay 0.5 eV too low on silicon, on average, and 0.5 eV too high on germanium. Barriers for holes were 0.7 eV too high on average, and Al₂O₃'s and HfO₂'s on silicon 0.9 to 2.3 eV too high. Nine of the alloy channels weren't compared, SiGe among them. The channel's gap, which the barrier for electrons subtracts, is unchecked, as are the density, the permittivity and the bonds.", "properties": {}}, "caveats": ["By our own rule, a cell is partly crystallised if its cations' strongest Bragg peak is over half a perfect crystal's. Glassy ones have 0.15 to 0.4 of it, and some lie between.", "The hybrid's gaps of these glasses can miss those of real films by about 2 eV either way. Silica's is 9.9 eV against a measured 8.9 (Afanas'ev and Stesmans, 2000)."], "quench_ps": 14.1, "partly_crystallised": true, "density_g_cm3": 7.659, "optical_permittivity_zz": 4.22, "gap_ev": {"r2scan": 3.633, "hse06": 4.451, "dielectric_dependent_pbe0": 5.079, "dielectric_dependent_pbe0_with_vibrations": 4.803}, "cations": {"Hf": {"anions_around": 5.667, "median_bond_angstrom": 2.096}, "Mg": {"anions_around": 4.615, "median_bond_angstrom": 2.037}}, "largest_force_left_ev_angstrom": 0.041, "structure_from_learned_potential": {"lattice_angstrom": [[11.324, 0.0, 0.0], [0.0, 11.324, 0.0], [0.0, 0.0, 11.324]], "sites_fractional": [["Hf", 0.7923, 0.8816, 0.9505], ["N", 0.8515, 0.7162, 0.898], ["N", 0.1158, 0.3423, 0.8423], ["Hf", 0.3836, 0.8991, 0.7205], ["O", 0.1673, 0.066, 0.1509], ["N", 0.3375, 0.0722, 0.7057], ["O", 0.5415, 0.8826, 0.6236], ["O", 0.6198, 0.6223, 0.974], ["O", 0.7038, 0.6085, 0.7308], ["O", 0.3794, 0.6788, 0.027], ["Mg", 0.0952, 0.1985, 0.243], ["O", 0.2343, 0.5743, 0.2051], ["O", 0.6909, 0.4133, 0.4022], ["N", 0.3467, 0.305, 0.7705], ["O", 0.9399, 0.483, 0.3638], ["Hf", 0.19, 0.738, 0.2682], ["Mg", 0.3433, 0.5734, 0.4891], ["O", 0.0583, 0.8723, 0.3174], ["Hf", 0.9114, 0.7247, 0.3569], ["Hf", 0.1772, 0.4401, 0.9814], ["O", 0.2372, 0.8045, 0.778], ["Hf", 0.7388, 0.2729, 0.4874], ["Hf", 0.5159, 0.7577, 0.9447], ["Mg", 0.0685, 0.2692, 0.4898], ["Mg", 0.0923, 0.8752, 0.8535], ["O", 0.2899, 0.5206, 0.8458], ["O", 0.6301, 0.8925, 0.8827], ["O", 0.8329, 0.3942, 0.8838], ["Hf", 0.0853, 0.4751, 0.26], ["Hf", 0.2306, 0.4319, 0.6974], ["O", 0.6793, 0.1582, 0.349], ["O", 0.5505, 0.2118, 0.0554], ["O", 0.9809, 0.6839, 0.5151], ["Hf", 0.6433, 0.3559, 0.0509], ["Hf", 0.7673, 0.1361, 0.1966], ["O", 0.115, 0.1079, 0.4034], ["Mg", 0.9468, 0.5066, 0.5359], ["O", 0.8136, 0.0367, 0.5664], ["N", 0.1598, 0.3387, 0.3483], ["N", 0.023, 0.6664, 0.2219], ["Hf", 0.3296, 0.3159, 0.3829], ["Hf", 0.9573, 0.3706, 0.7494], ["O", 0.8768, 0.203, 0.7596], ["O", 0.7451, 0.7758, 0.5862], ["Hf", 0.9461, 0.0333, 0.4236], ["Hf", 0.2247, 0.1729, 0.8162], ["Hf", 0.1508, 0.7523, 0.6003], ["Mg", 0.7472, 0.5511, 0.8851], ["O", 0.8323, 0.8856, 0.3877], ["Hf", 0.4118, 0.5465, 0.1713], ["N", 0.564, 0.9403, 0.3715], ["O", 0.2215, 0.6932, 0.4275], ["Hf", 0.0303, 0.9503, 0.1634], ["Hf", 0.8683, 0.705, 0.7139], ["Hf", 0.4959, 0.857, 0.2356], ["O", 0.275, 0.8827, 0.5689], ["Hf", 0.6623, 0.6432, 0.1538], ["O", 0.4076, 0.2267, 0.2564], ["O", 0.4593, 0.0036, 0.1223], ["O", 0.0428, 0.9657, 0.5654], ["O", 0.0238, 0.7878, 0.7213], ["O", 0.3428, 0.3907, 0.5556], ["N", 0.5862, 0.4753, 0.1651], ["O", 0.1044, 0.6056, 0.967], ["O", 0.8811, 0.9521, 0.8233], ["N", 0.3614, 0.1566, 0.478], ["O", 0.4026, 0.4778, 0.343], ["N", 0.6086, 0.2445, 0.6133], ["O", 0.4088, 0.9226, 0.9138], ["O", 0.0943, 0.0438, 0.8281], ["O", 0.9021, 0.8433, 0.0929], ["Hf", 0.4297, 0.2241, 0.6322], ["N", 0.0672, 0.3777, 0.1126], ["Mg", 0.2576, 0.6797, 0.8968], ["Mg", 0.57, 0.5348, 0.3801], ["Mg", 0.5002, 0.111, 0.352], ["O", 0.5096, 0.6131, 0.5231], ["O", 0.939, 0.5476, 0.7148], ["O", 0.8319, 0.5462, 0.0842], ["Mg", 0.431, 0.4213, 0.8763], ["O", 0.1414, 0.867, 0.024], ["O", 0.6194, 0.8149, 0.1012], ["O", 0.9088, 0.2096, 0.4525], ["O", 0.6046, 0.3935, 0.8735], ["O", 0.0718, 0.4015, 0.6033], ["O", 0.4646, 0.723, 0.7786], ["O", 0.1181, 0.1727, 0.6412], ["Hf", 0.2207, 0.0553, 0.5429], ["Hf", 0.9604, 0.0571, 0.706], ["O", 0.6248, 0.142, 0.8393], ["N", 0.7873, 0.3021, 0.1419], ["Mg", 0.9084, 0.3762, 0.0395], ["N", 0.5085, 0.6763, 0.254], ["Hf", 0.7007, 0.2774, 0.7648], ["O", 0.3098, 0.8591, 0.2114], ["Hf", 0.6871, 0.9249, 0.5032], ["Hf", 0.9576, 0.6682, 0.0464], ["Mg", 0.7953, 0.4503, 0.2702], ["Hf", 0.5629, 0.0462, 0.9694], ["N", 0.9325, 0.0813, 0.2333], ["O", 0.3508, 0.4051, 0.0435], ["O", 0.7641, 0.641, 0.3019], ["O", 0.7216, 0.0321, 0.054], ["Hf", 0.2901, 0.9732, 0.0597], ["O", 0.2326, 0.601, 0.6303], ["O", 0.8209, 0.3698, 0.6211], ["Mg", 0.3839, 0.2379, 0.0928], ["Hf", 0.5853, 0.7021, 0.6465], ["O", 0.3047, 0.1353, 0.9744]]}, "structure_after_r2scan": {"lattice_angstrom": [[11.133, 0.093, -0.153], [0.093, 11.477, -0.183], [-0.153, -0.183, 11.372]], "sites_fractional": [["Hf", 0.7884, 0.8877, 0.95], ["N", 0.8515, 0.7242, 0.8923], ["N", 0.1247, 0.3415, 0.8414], ["Hf", 0.3825, 0.8893, 0.7223], ["O", 0.1594, 0.0719, 0.1419], ["N", 0.3411, 0.0612, 0.7135], ["O", 0.5455, 0.8766, 0.6271], ["O", 0.6128, 0.6182, 0.9727], ["O", 0.7066, 0.6021, 0.7298], ["O", 0.3739, 0.684, 0.0239], ["Mg", 0.0966, 0.1897, 0.2539], ["O", 0.232, 0.5806, 0.2007], ["O", 0.6897, 0.4148, 0.4045], ["N", 0.3541, 0.2997, 0.754], ["O", 0.9435, 0.4972, 0.3603], ["Hf", 0.188, 0.7457, 0.266], ["Mg", 0.3352, 0.5829, 0.4876], ["O", 0.0612, 0.8807, 0.3109], ["Hf", 0.9101, 0.7097, 0.3601], ["Hf", 0.1797, 0.4479, 0.9778], ["O", 0.2261, 0.8053, 0.7748], ["Hf", 0.7452, 0.2796, 0.4901], ["Hf", 0.5112, 0.7567, 0.9464], ["Mg", 0.0694, 0.259, 0.492], ["Mg", 0.0822, 0.877, 0.8587], ["O", 0.2979, 0.5189, 0.845], ["O", 0.6187, 0.8959, 0.8855], ["O", 0.8379, 0.3906, 0.8716], ["Hf", 0.0911, 0.4786, 0.2586], ["Hf", 0.2395, 0.4392, 0.6888], ["O", 0.6774, 0.1666, 0.3457], ["O", 0.5507, 0.2101, 0.0654], ["O", 0.9799, 0.6789, 0.5235], ["Hf", 0.6356, 0.3562, 0.0595], ["Hf", 0.7602, 0.1416, 0.1939], ["O", 0.1211, 0.1036, 0.4059], ["Mg", 0.9633, 0.5031, 0.5353], ["O", 0.8198, 0.0182, 0.5726], ["N", 0.1571, 0.3366, 0.3489], ["N", 0.0195, 0.6694, 0.2203], ["Hf", 0.3318, 0.3212, 0.3947], ["Hf", 0.9635, 0.3663, 0.7419], ["O", 0.8796, 0.1988, 0.7473], ["O", 0.7445, 0.759, 0.5799], ["Hf", 0.9497, 0.0216, 0.4217], ["Hf", 0.2251, 0.1751, 0.8149], ["Hf", 0.1415, 0.7639, 0.6022], ["Mg", 0.7454, 0.5477, 0.8861], ["O", 0.8349, 0.8729, 0.3897], ["Hf", 0.4098, 0.55, 0.171], ["N", 0.5654, 0.9426, 0.3752], ["O", 0.2115, 0.7006, 0.425], ["Hf", 0.0234, 0.9527, 0.1595], ["Hf", 0.8709, 0.6934, 0.7112], ["Hf", 0.4935, 0.8605, 0.2363], ["O", 0.2809, 0.8792, 0.569], ["Hf", 0.6612, 0.6453, 0.1515], ["O", 0.4038, 0.2253, 0.2661], ["O", 0.4573, 0.0032, 0.1236], ["O", 0.0553, 0.9574, 0.5595], ["O", 0.0023, 0.8142, 0.7147], ["O", 0.3398, 0.422, 0.548], ["N", 0.5898, 0.4806, 0.1733], ["O", 0.1042, 0.6111, 0.9589], ["O", 0.8854, 0.9733, 0.8468], ["N", 0.3698, 0.1653, 0.4962], ["O", 0.3976, 0.4786, 0.335], ["N", 0.6288, 0.2518, 0.6226], ["O", 0.3963, 0.9166, 0.9165], ["O", 0.1058, 0.0408, 0.8294], ["O", 0.894, 0.8437, 0.0941], ["Hf", 0.4549, 0.1902, 0.6585], ["N", 0.0681, 0.396, 0.1049], ["Mg", 0.2551, 0.6781, 0.8857], ["Mg", 0.5677, 0.5366, 0.3768], ["Mg", 0.5027, 0.1137, 0.3594], ["O", 0.5057, 0.6185, 0.5173], ["O", 0.9582, 0.5456, 0.7221], ["O", 0.829, 0.5518, 0.0685], ["Mg", 0.4324, 0.4111, 0.8751], ["O", 0.1342, 0.8664, 0.0259], ["O", 0.6156, 0.8132, 0.102], ["O", 0.9088, 0.1929, 0.458], ["O", 0.608, 0.3852, 0.8838], ["O", 0.0857, 0.3933, 0.6012], ["O", 0.4636, 0.7217, 0.7766], ["O", 0.1171, 0.1626, 0.6451], ["Hf", 0.23, 0.0527, 0.5459], ["Hf", 0.9642, 0.0442, 0.706], ["O", 0.5876, 0.1415, 0.8265], ["N", 0.7899, 0.3052, 0.1402], ["Mg", 0.9052, 0.383, 0.0349], ["N", 0.5043, 0.6819, 0.2514], ["Hf", 0.7051, 0.2601, 0.7806], ["O", 0.3054, 0.8678, 0.212], ["Hf", 0.6909, 0.9115, 0.5062], ["Hf", 0.9573, 0.6721, 0.0415], ["Mg", 0.7908, 0.4506, 0.2748], ["Hf", 0.5438, 0.0474, 0.9684], ["N", 0.926, 0.0815, 0.2358], ["O", 0.3566, 0.4037, 0.0422], ["O", 0.7602, 0.6353, 0.3019], ["O", 0.712, 0.0366, 0.0506], ["Hf", 0.2841, 0.9743, 0.059], ["O", 0.2213, 0.6111, 0.632], ["O", 0.8519, 0.3804, 0.5953], ["Mg", 0.3804, 0.2395, 0.1024], ["Hf", 0.5857, 0.6978, 0.6457], ["O", 0.3179, 0.1338, 0.9727]]}, "run_times": ["r²SCAN and HSE06 on the channel's crystal in our DFT code (8 atoms): 40 s on 16 vCPUs (AMD EPYC).", "melt, quench and vibrations of the glass with PET-MAD, 6 runs (109 atoms): 2,647 to 2,708 s each on 4 vCPUs (AMD EPYC).", "r²SCAN relaxation of the glass in our DFT code, 6 runs (109 atoms): 307 to 962 s each on 16 vCPUs (AMD EPYC, Intel Xeon).", "levels of the glass in our DFT code, once with HSE06 and twice with dielectric-dependent PBE0, 6 runs (109 atoms): 606 to 1,648 s each on 16 vCPUs (AMD EPYC, Intel Xeon).", "melt and quench of the insulator on the channel with PET-MAD, 10 runs (230 atoms): 493 to 1,483 s each on 16 vCPUs (AMD EPYC, Intel Xeon).", "r²SCAN relaxation of the stack in our DFT code, 10 runs (230 atoms): 361 to 1,112 s each on 16 vCPUs (AMD EPYC, Intel Xeon)."]}